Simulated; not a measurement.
{"formula": "GdIrIn", "space_group": "P-62m", "property": "Mössbauer parameters", "of": {"nucleus": "155Gd"}, "method": {"name": "r²SCAN", "program": "dft", "known_error": "In our tests its isomer shifts missed 17 measured ones by 0.02 mm/s on average, of a range of 0.7."}, "notes": ["The parameters are for atoms at rest. Velocities are for the γ ray of 86.5 keV. The coupling is eQVzz, for the ground level's tabulated quadrupole moment Q of +1270 mb (Stone, IAEA, INDC(NDS)-0833, 2021).", "The isomer shift is against a source in SmPd₃, from the density at the nucleus by a straight line that is fitted to the measured shifts of 17 sites. Thirteen of those sites are in closely related silicides, and none is in an oxide. In our tests on three metals, Vzz was 0.4 to 1.6 times the measured one.", "Spin–orbit coupling is left out, which can move the gradients at and beside Gd, Ir and In. In our tests it moved some heavy elements' by next to nothing, and Bi's in Bi₂Se₃ by over half.", "The gradients are those of the magnetic state, whose order, uneven filling of the orbitals or slight distortion can give a site a gradient or an asymmetry that the structure's symmetry forbids.", "A range runs over a site's atoms, which the magnetic state makes differ.", "The remaining notes are on the crystal's structure and ground state.", "A non-collinear magnetic order, of which none was calculated, may be lower.", "r²SCAN can choose the wrong magnetic order in a metal."], "caution": "The crystal's structure or ground state is in some doubt; see the notes after the results.", "values": {"sites": {"Gd": {"isomer_shift_mm_per_s": 0.28, "quadrupole_coupling_mm_per_s": {"from": -2.42, "to": -2.31}, "Vzz_1e21_V_per_m2": {"from": -5.5, "to": -5.26}, "asymmetry": {"from": 0.0, "to": 0.05}, "Vzz_axis": "along c"}}}, "structure": {"cell": {"a": 7.487, "c": 3.995}, "sites": [["Gd", "3f", 0.4082, 0, 0], ["Ir", "1a", 0, 0, 0], ["Ir", "2d", "1/3", "2/3", 0.5], ["In", "3g", 0.7461, 0, 0.5]], "relaxed_in": "r²SCAN", "starting_structure": "a calculated one from the Materials Project"}, "ground_state": {"method": "r²SCAN", "program": "dft", "energy_above_hull_meV_per_atom": 0, "magnetic_order": "antiferromagnetic", "kind_of_order_is_decided_in_this_method": false}, "notes_on_the_results": {"notes": ["No hyperfine field is given, since in our tests at Eu and Gd its contact part was 3 to 8 times the whole measured field.", "The remaining notes are on the crystal's structure and ground state.", "The magnetic order is undecided, since the lowest states are too close to rank with confidence."]}, "run_times": {"this_property": ["r²SCAN single point with electric field gradients, 2 runs (18 atoms, spin-polarised): 97 s (245 k-points) and 2.6 min (576 k-points) on 16 vCPUs (AMD EPYC)."]}}